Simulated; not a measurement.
{"formula": "BaCuSeF", "space_group": "P4/nmm", "property": "relaxed structure and ground state", "method": {"name": "vdW-DF2", "program": "VASP 6.6.1", "in_general": "The crystal is relaxed with density functional theory in VASP, a plane-wave PAW code, using vdW-DF2, a nonlocal van der Waals functional, with spin. DFT starts from a learned potential's guess (PET-MAD or PET-OMat) where that lies near the starting structure, and from the starting structure too where the guess goes far. A few collinear magnetic orders are tried wherever a moment survives, and the relaxation keeps the starting symmetry unless such an order lowers it. All this is at 0 K, for perfectly ordered crystals, without zero-point energy, spin–orbit coupling or a Hubbard U. VASP gives the energies, forces and stresses, and our own optimiser moves the atoms and the cell, with the stress corrected for the finite cutoff."}, "values": {"volume_Å3_per_atom": 22.63, "density_g_per_cm3": 5.48, "formation_energy_eV_per_atom": -2.192, "band_gap_eV": 1.1, "least_direct_gap_eV": 1.1, "magnetic_order": "none"}, "structure": {"origin_choice": 2, "cell": {"a": 4.393, "c": 9.381}, "sites": [["Ba", "2c", 0.25, 0.25, 0.3334], ["Cu", "2a", 0.75, 0.25, 0], ["Se", "2c", 0.25, 0.25, 0.8407], ["F", "2b", 0.75, 0.25, 0.5]], "relaxed_in": "vdW-DF2", "starting_structure": "a calculated one from the Materials Project", "before_relaxation": {"space_group": "P4/nmm", "origin_choice": 2, "cell": {"a": 4.264, "c": 9.247}, "sites": [["Ba", "2c", 0.25, 0.25, 0.3276], ["Cu", "2a", 0.75, 0.25, 0], ["Se", "2c", 0.25, 0.25, 0.8488], ["F", "2b", 0.75, 0.25, 0.5]]}}, "notes_on_the_results": {"notes": ["Relaxed BaCuSeF: space group P4/nmm, 8 atoms in the primitive cell, 22.63 Å³ per atom, 5.48 g/cm³", "Neighbours: Ba has 4 F at 2.70 Å and 4 Se at 3.51 Å [BaF₄Se₄ square antiprism]. Cu has 4 Se at 2.66 Å and 4 Cu at 3.11 Å [CuSe₄ tetrahedron]. Se has 4 Cu at 2.66 Å and 4 Ba at 3.51 Å. F has 4 Ba at 2.70 Å. The shortest Ba–Cu distance is 3.82 Å.", "Formation energy: −2.192 eV per atom, from bcc Ba (space group Im-3m), fcc Cu (space group Fm-3m), trigonal Se (space group P3_121) and F₂ molecules.", "Magnetism: no moments survive from a start with parallel spins.", "Band gap (vdW-DF2): 1.10 eV, direct, at Γ."]}, "run_times": {"this_calculation": ["VASP, vdW-DF2 single point, 2 runs (8 atoms): 42 s (32 k-points, spin-polarised, light settings) and 59 s (100 k-points) on 16 vCPUs (Intel Xeon).", "The learned potential PET-OMat, finite-difference Hessian to precondition DFT's relaxation (8 atoms): 10 s on 4 vCPUs (AMD EPYC).", "VASP, vdW-DF2 relaxation (8 atoms, 32 k-points, 3 steps): 56 s on 16 vCPUs (AMD EPYC).", "VASP, vdW-DF2 single point with band energies (8 atoms, 64 k-points, bands at 61 k-points): 92 s on 16 vCPUs (Intel Xeon).", "Together these used 67 vCPU-minutes."]}}